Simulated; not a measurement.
{"step": "CH2NH* → CHNH* + H*", "face": "CoSi(100)", "about": "Part of a network of reactions for the thermal atomic layer deposition of CoSi on itself. The slab was cut from the crystal at rev-vdW-DF2's lattice (a = 4.419 Å), and is 7.5 Å thick, with its lowest 50% of atoms held and Co and Si outermost. In rev-vdW-DF2 it had the lowest surface energy, by only 1 to 3%, of 29 endings of 6 low-index faces that aren't polar, each in its smallest cell, at chemical potentials midway between those of the film's equilibria with its two neighbouring solids. In rev-vdW-DF2's tests of this slab with Cl, CO and an adatom, a finer k-mesh than the energies' moved an energy of adsorption by up to 0.008 eV (0.5%), a wider cell (where the site was the same) by 0.005 eV (0.3%), and more held layers by 0.01 eV (0.7%), where the percentages are of those energies' mean size. The clean slab has no moment in rev-vdW-DF2, but r²SCAN+rVV10 has a magnetic state that is 20 meV an atom lower, which isn't used.", "method": "Plane-wave PAW DFT in our DFT code. rev-vdW-DF2 made the structures and vibrations, from starts that learned potentials proposed, and r²SCAN+rVV10, optB88-vdW and RPBE are single points on those structures. optB88-vdW is close kin to rev-vdW-DF2, so their agreement shows little, and RPBE has no dispersion, so it binds large fragments too weakly. A star marks what is adsorbed. Each fragment is alone in its cell on a clean face, where a film that grows is crowded and rough. Energies are electronic, with no zero-point energy unless they say so. The slab is Co48Si48, with its lowest 48 atoms held, in a cell of 1.17 nm² by 22.5 Å, with a dipole correction. Its k-mesh is 2×2 shifted for structures and 3×3 for energies, which are extrapolated from a Gaussian smearing of 0.2 eV. Each energy had a search for lower electronic states. rev-vdW-DF2's also tested for a magnet, and the other methods have spin only where it found one. Wavenumbers are with the slab held still, so by the reduced mass the stretch of a bond to one of its atoms is too low, by up to about half where that atom is much the lighter. Reactants and products are each at their lowest found, and apart, from runs that aren't among those timed here. Free molecules and solids were relaxed in rev-vdW-DF2 too, in cells and meshes of their own, and each method has one cutoff for them and the slab. Atoms count as bonded within 1.22 times the sum of their covalent radii plus 0.1 Å, and hollows of different stacking aren't told apart.", "search": "The learned potential PET-MAD began 18 scans and 40 guesses with the bonds half made, and refined the lowest, which it also tried at 24 other places. Another learned potential climbed from 32 copies of the lowest tops. DFT tried 3 of the lowest paths, and a lower one may exist. Moves between sites and conformers are taken to be faster than the step. One calculator jumped between all these structures, which is the likely cause of any warning on its trajectory's energy.", "known_errors": ["Against 15 barriers of small molecules on Ru, Rh, Ir and NiAl, derived from measurements (three are those of functionals that match molecular beams, one of them RPBE), the mean absolute error was 0.41 eV (46% of the mean size) in rev-vdW-DF2, 0.50 (55%) in r²SCAN+rVV10, 0.35 (39%) in optB88-vdW and 0.16 (18%) in RPBE. On average rev-vdW-DF2 put the 7 from the gas 0.56 eV (77%) too low, the 5 splittings on the surface 0.29 eV (31%) too low and the 3 recombinations 0.28 eV (22%) too high. In rev-vdW-DF2, 29 differences between them of over 0.2 eV (0.87 on average) were 58% off, and 86% had the right sign. So rev-vdW-DF2 missed our pass mark (0.2 eV and 25%, with differences under 50% off and 85% right in sign). RPBE met it. Trends between faces are barely tested. No measured case had a halogen, a precursor or a large ligand, or was on Mo or a silicide.", "A random 162 steps were searched again on PET-MAD alone, about three times as hard and from another seed. In rev-vdW-DF2 its top was over 0.1 eV lower (about 14% of a typical barrier) in 24, and that much higher in 11. Only 10 of the lower ones were converged saddles that lead to the products, and those were at most 0.5 eV lower.", "As a test of the program alone, VASP made r²SCAN+rVV10 single points on the same structures for 1099 steps of smaller fragments without spin. Its barriers differed from our DFT code's by a mean 0.004 eV (0.6% of their mean size), and by at most 0.03."], "outcome": "The top is a saddle that was converged on DFT's forces, with a negative curvature along its mode. DFT relaxations from its two sides gave the structures before and after it. Those could stop at 0.05 eV/Å, so either may be a shelf and no true minimum.", "top_above_the_reactants_eV": {"rev-vdW-DF2": 0.8, "r²SCAN+rVV10": 0.84, "optB88-vdW": 0.81, "RPBE": 0.81, "range": "0.04 eV, 5% of their mean size (0.04 eV without RPBE)"}, "top_above_the_free_molecule_eV": {"rev-vdW-DF2": -1.19, "r²SCAN+rVV10": -1.41, "optB88-vdW": -1.1, "RPBE": -0.42, "range": "0.99 eV, 96% of their mean size (0.31 eV without RPBE)", "signs": "agree"}, "reaction_energy_eV": {"rev-vdW-DF2": 0.53, "r²SCAN+rVV10": 0.59, "optB88-vdW": 0.51, "RPBE": 0.48, "range": "0.11 eV, 21% of their mean size (0.08 eV without RPBE)", "signs": "agree"}, "rates": {"about": "By transition-state theory, at kT/h over the highest in free energy of the top and the two sides, with no tunnelling, diffusion or count of equivalent paths. Where two fragments meet, a constant is per site, and is to be multiplied by both coverages. The adsorbate's atoms vibrate harmonically on a rigid slab, with imaginary modes and those under 50 cm⁻¹ raised to that, which understates the entropy of what is loosely bound.", "°C": [200, 300, 400], "forward": {"rev-vdW-DF2_zero_point_change_to_the_top_eV": -0.16, "rev-vdW-DF2_prefactor_over_the_top_at_300_°C_per_s": "1.2e+13", "log10_rate_constant_per_s": {"rev-vdW-DF2": [6.2, 7.5, 8.4], "r²SCAN+rVV10": [5.8, 7.1, 8.1], "optB88-vdW": [6.0, 7.3, 8.2], "RPBE": [6.1, 7.4, 8.3], "range": [0.4, 0.4, 0.3], "range_without_RPBE": [0.4, 0.4, 0.3]}}, "backward": {"rev-vdW-DF2_zero_point_change_to_the_top_eV": -0.01, "rev-vdW-DF2_prefactor_over_the_top_at_300_°C_per_s": "8.2e+12", "log10_rate_constant_per_s": {"rev-vdW-DF2": [10.1, 10.6, 11.0], "r²SCAN+rVV10": [10.3, 10.8, 11.1], "optB88-vdW": [9.7, 10.3, 10.7], "RPBE": [9.4, 10.1, 10.5], "range": [0.9, 0.7, 0.6], "range_without_RPBE": [0.6, 0.5, 0.4]}}, "from_the_gas": {"about": "Of an ideal gas that is trapped at every collision, and then either leaves or takes this step, on 15 sites a nm².", "collisions_per_site_and_s_at_10_Pa": [15000.0, 14000.0, 13000.0], "log10_chance_per_collision": {"rev-vdW-DF2": [0.0, 0.0, 0.0], "r²SCAN+rVV10": [0.0, 0.0, 0.0], "optB88-vdW": [0.0, 0.0, 0.0], "RPBE": [-0.2, -0.6, -1.0], "range": [0.2, 0.6, 1.0], "range_without_RPBE": [0.0, 0.0, 0.0]}}}, "in_rev-vdW-DF2": {"apart": {"CH2NH*": "C to 1 Co; N to 1 Co and 1 Si", "CHNH*": "C to 1 Co; N to 1 Si", "H*": "H to 1 Co and 1 Si"}, "along_the_path": {"before": {"eV_against_the_top_on_the_structures_mesh": -0.17, "parting_C1–H2_Å": 1.19, "bonded": "C to 1 Co; H to 1 Co; N to 1 Si"}, "top": {"eV_against_the_top_on_the_structures_mesh": 0.0, "parting_C1–H2_Å": 1.69, "bonded": "C to 1 Co; H to 1 Co; N to 1 Si"}, "after": {"eV_against_the_top_on_the_structures_mesh": -0.03, "parting_C1–H2_Å": 2.1, "bonded": "C to 1 Co; H to 1 Co; N to 1 Si"}}, "at_the_top": {"bonds_to_the_slab_Å": {"C1–Co(s)": [1.87], "H2–Co(s)": [1.51], "N4–Si(s)": [1.84]}, "own_bonds_Å": {"C1–H3": 1.1, "C1–N4": 1.32, "N4–H5": 1.02}, "bader_charge_e": -0.68, "bader_charges_e": {"C1": 0.41, "H2": -0.08, "H3": 0.05, "N4": -1.44, "H5": 0.39}, "work_function_eV": {"clean": 4.79, "with_it": 4.19}, "d_band_centre_of_the_bonded_atoms_when_clean_eV": -1.05, "largest_move_of_a_slab_atom_Å": 0.25, "wavenumbers_cm-1": "476i 138 293 308 476 484 547 642 929 1127 1320 1360 1891 2984 3374", "structure_Å": "C1 0.00 0.00 1.74; H2 1.44 0.78 1.33; H3 0.30 -0.55 2.64; N4 -1.12 0.70 1.81; H5 -1.69 0.74 2.65; Co(s) 0.92 0.07 0.11; Si(s) -1.44 1.28 0.09"}}, "notes": ["No barrier was sought between the gas and its adsorbed state."], "run_times": ["a search for a fragment's poses with the learned potential PET-MAD (101 atoms): 258 s on 16 vCPUs (AMD EPYC).", "a search for a step's saddles with the learned potential PET-MAD (101 atoms): 1,318 s on 16 vCPUs (AMD EPYC).", "rev-vdW-DF2 search for a saddle and its ends in our DFT code, with the learned potential PET-MAD choosing the steps (101 atoms): 756 s on 16 vCPUs (AMD EPYC).", "rev-vdW-DF2 relaxation of a slab in our DFT code (96 atoms): 26 s on 16 vCPUs (AMD EPYC).", "rev-vdW-DF2 single point on a slab in our DFT code, with a search for lower electronic states, 3 runs (96 to 101 atoms): 20 to 521 s each on 16 vCPUs (AMD EPYC).", "r²SCAN+rVV10 single point on a slab in our DFT code, with a search for lower electronic states, 2 runs (96 to 101 atoms): 140 to 202 s each on 16 vCPUs (AMD EPYC).", "optB88-vdW single point on a slab in our DFT code, with a search for lower electronic states, 2 runs (96 to 101 atoms): 38 to 78 s each on 16 vCPUs (AMD EPYC).", "RPBE single point on a slab in our DFT code, with a search for lower electronic states, 2 runs (96 to 101 atoms): 33 to 56 s each on 16 vCPUs (AMD EPYC).", "searches for saddles and their ends with a learned potential, and not DFT (101 atoms): 18 s on one shared H100.", "rev-vdW-DF2 force constants of an adsorbate by finite differences in our DFT code (101 atoms): 629 s on 16 vCPUs (AMD EPYC)."]}